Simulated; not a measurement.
{"formula": "GaTaO4", "space_group": "C2/m", "property": "large polarons", "method": {"name": "r²SCAN, by Fröhlich's model and Feynman's solution of it, from the band masses, the Born charges and the vibrations at Γ", "program": "dft", "known_error": "In our tests on six simple semiconductors and halides, the electrons' coupling lay within 20% of the value that follows from measurements in five (listed by Devreese, arXiv:cond-mat/0004497) and was half of it in CuCl (whose measured phonon we took from memory), and holes, edges of d or f bands and compounds of Pb, Bi or Po weren't tested."}, "notes": ["Spin–orbit coupling is left out. Where an edge is made of the levels of Ta, other than s levels, it can change that carrier's mass severalfold, and the other values change with the mass.", "Masses are in electron masses, at the polar phonons' energy from each band edge, and α is the Fröhlich coupling. The model leaves out short-range forces, which can trap a carrier whatever its α.", "Here k is in the reciprocal vectors of the cell that is given.", "The remaining notes are on the crystal's structure and ground state.", "In a wide-gap oxide of Ti, V, Nb, Ta, Mo or W, the gap in r²SCAN is typically 0 to 15% below the measured edge of absorption, by our tests."], "caution": "Some of these results are doubtful; see the notes after them.", "structure": {"cell": {"a": 12.487, "b": 3.753, "c": 6.683, "beta": 106.94}, "sites": [["Ga", "4i", 0.0938, 0, 0.1951], ["Ta", "4i", 0.1911, 0, 0.769], ["O", "4i", 0.0647, 0, 0.8818], ["O", "4i", 0.1259, 0, 0.4925], ["O", "4i", 0.2722, 0, 0.1543], ["O", "4i", 0.3556, 0, 0.7932]], "relaxed_in": "r²SCAN", "starting_structure": "a calculated one from the Alexandria database"}, "values": {"electron_frohlich_coupling": 3.08, "electron_polaron_binding_meV": 253, "electron_polaron_mass_m_e": 3.5, "hole_frohlich_coupling": null, "hole_polaron_binding_meV": null, "hole_polaron_mass_m_e": null, "mean_longitudinal_polar_phonon_meV": 79}, "ground_state": {"method": "r²SCAN", "program": "dft", "energy_above_hull_meV_per_atom": 58, "magnetic_order": "none"}, "notes_on_the_results": {"notes": ["ε∞ is 3.93 and ε₀ is 12.3, and 1/ε∞ − 1/ε₀, as a mean over directions, is 0.172. The longitudinal polar modes that screen most lie between 42 and 122 meV.", "Electrons, at the zone-boundary point k = (0, 0, 0.5): the conductivity mass is 1.6, and α uses ⟨√m⟩² = 1.8. Summed over the polar modes, α is 3.08, and with a mean phonon of 79 meV the length √(ħ/2mω) is 5.2 Å. The polaron is bound by 253 meV, and its mass is 3.5. With the band's anisotropy, the coupling is taken to add to the polaron's mass as α = 3.55 would in a round band. By direction and band, the masses run from about 1.1 to 5.9 or more, so one mass stands for them only roughly. So heavy a carrier, with so short a length, may really be a small polaron, which this model doesn't describe.", "Holes, at a point near k = (1.03, 0.16, −0.45): the conductivity mass is 8.5, and α uses ⟨√m⟩² = 10. Summed over the polar modes, α is 7.43, and with a mean phonon of 79 meV the length √(ħ/2mω) is 2.1 Å. The polaron is bound by 691 meV, and its mass is 500. With the band's anisotropy, the coupling is taken to add to the polaron's mass as α = 8.89 would in a round band. By direction and band, the masses run from about 4.5 to 26 or more, so one mass stands for them only roughly. The polaron's binding and mass are unsure, since so strongly coupled a carrier may well trap itself and hop, which a large polaron's model doesn't describe. None of these numbers for the holes counts as a value, since in r²SCAN another valley at a point near k = (0, 0.51, 0.5), or a flat stretch of the band, lies within 0.05 eV of their edge, and the model leaves that out.", "The remaining notes are on the crystal's structure and ground state.", "The crystal lies 58 meV per atom above another structure of this formula, one built by analogy with a form of InTaO₄, in space group P2/c."]}, "run_times": {"this_property": ["r²SCAN DFPT Γ-point phonons, permittivity and Born charges with their ground state (12 atoms, 72 k-points, further k-points of its own for the field's response): 30 s on 16 vCPUs (AMD EPYC).", "r²SCAN single point with band energies, 5 runs (12 atoms, 72 k-points): from 7 s (bands at 1 k-point) to 14 s (bands at 105 k-points) on 4 vCPUs (AMD EPYC), summing to 45 s.", "r²SCAN single point with band energies (12 atoms, 72 k-points, bands at 393 k-points): 9 s on 16 vCPUs (AMD EPYC).", "Together these used 13 vCPU-minutes."]}}